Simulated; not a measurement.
{"formula": "Na2YScTe4", "space_group": "P2/m", "property": "spin–orbit splittings at the band edges", "method": {"name": "r²SCAN with spin–orbit coupling", "program": "dft", "known_error": "In our tests on 11 semiconductors with no atom heavier than tellurium, r²SCAN's split-off energies were typically 5% under the measured ones (in Carrier and Wei, arXiv:cond-mat/0403409), while its gaps are usually too narrow, and its spin splittings have had only one test against measurement (Sakano et al., arXiv:1205.3005)."}, "notes": ["The bands, and so the gap, were made self-consistent with spin–orbit coupling, with no atom moved.", "The crystal has an inversion, which with time reversal keeps every level twofold, so no band's spins are split.", "The remaining notes are on the crystal's structure and ground state.", "Without spin–orbit coupling, a narrow gap in r²SCAN+rVV10 of a compound of Sb, Te, Hg or Tl can be too wide as well as too narrow.", "With spin–orbit coupling a gap in r²SCAN+rVV10 is usually too narrow, so it needn't be nearer the real one than the gap without."], "caution": "Some of these results are doubtful; see the notes after them.", "structure": {"cell": {"a": 7.464, "b": 4.309, "c": 7.822, "beta": 108.53}, "sites": [["Na", "1a", 0, 0, 0], ["Na", "1e", 0.5, 0.5, 0], ["Y", "1f", 0, 0.5, 0.5], ["Sc", "1g", 0.5, 0, 0.5], ["Te", "2m", 0.2542, 0, 0.7324], ["Te", "2n", 0.2679, 0.5, 0.2739]], "relaxed_in": "r²SCAN+rVV10", "starting_structure": "a calculated one from the Alexandria database"}, "values": {"r²SCAN_gap_without_the_coupling_eV": 1.18, "r²SCAN_gap_with_the_coupling_eV": 0.89, "valence_top_at": "Γ", "conduction_bottom_at": "Γ", "valence_spin_splitting_meV": 0, "valence_spin_splitting_coefficient_α_eV_Å": 0, "conduction_spin_splitting_meV": 0, "conduction_spin_splitting_coefficient_α_eV_Å": 0}, "ground_state": {"method": "r²SCAN+rVV10", "program": "dft", "energy_above_hull_meV_per_atom": 8, "magnetic_order": "none"}, "notes_on_the_results": {"notes": ["Without the coupling, the valence edge at Γ has three levels within 340 meV. With it, the second pair of levels there lies 209 meV lower than the first, and the third 1.05 eV lower. The closest fit to one threefold level has a split-off energy of 904 meV. That doesn't count as a value, since levels so far apart may be unrelated, and fit by chance.", "Without the coupling, the conduction edge isn't a threefold level that lies clear of the other bands, so it gets no split-off energy."]}, "run_times": {"this_property": ["r²SCAN single point, 2 runs (8 atoms): 9 s (36 k-points) and 16 s (168 k-points) on 4 vCPUs (Intel Xeon).", "r²SCAN single point with band energies, 2 runs (8 atoms, 36 k-points): 14 s (bands at 26 k-points) and 20 s (bands at 108 k-points) on 4 vCPUs (Intel Xeon).", "r²SCAN+SOC single point with band energies (8 atoms, 36 k-points, with a search for the band edges over many further k-points): 11 s on 16 vCPUs (Intel Xeon).", "Together these used 6.9 vCPU-minutes."]}}